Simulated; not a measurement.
{"series": "On fluorinated wurtzite ZnO(10-10), with 11.9 F per nm², one Zn atom takes one OCH₃ after another", "what_changes": "their number", "about": "These values are gathered from the members' own records, and the series may have further members that aren't given here. A pair of members is compared in the methods that have both. The methods disagree on it if two put it in opposite orders, each by more than any stated margin, and it's otherwise too close to tell if one is within that margin. Signs are counted likewise. A percentage is null where the mean size is within the margin. Agreement between methods doesn't show that they're right.", "quantities": [{"quantity": "the energy to take up the last ligand from its acid, in eV", "methods_and_checks": ["A model of a step in thermal atomic layer etching. Materials and reagents are varied systematically, so this pair needn't be a known or workable etch. Each value is the energy of its equation's right side less the left, so a large positive one is a very unfavourable step. What isn't in square brackets is a gas. Each gas is the one written molecule, though some would condense or form dimers, as those of Al and Ga do strongly. Plane-wave PAW DFT, with no zero-point terms. Learned potentials proposed the structures, r²SCAN+rVV10 converged them, and any other method is a single point on those. RPBE has no dispersion term, so can put a state that dispersion binds, as it does a large adsorbed molecule, far too high. This sort missed our check against the temperatures at which chlorosilanes and TiCl₄ begin to etch fluoride powders, which tests only an order. Over 17 cases, the energy of an atom's whole removal from one flat face in r²SCAN+rVV10 put 28 of 38 like pairs (74%) in the measured order, where the mark was 75% and chance gives 50%. Those cases rest on seven slabs, and no other ligand or sort of surface was tested. With two or more ligands on the atom, one search alone can miss a far lower form. "], "members": [{"member": "1", "note": "[surface] + CH₃OH → [Zn with 1 OCH₃] + HF. The whole face can rebuild to a lower form.", "r²SCAN+rVV10": -0.04, "HSE06-D3(BJ)": -0.06, "rev-vdW-DF2": -0.09, "RPBE": 0.19, "ωB97M-V": -0.07}, {"member": "2", "note": "[Zn with 1 OCH₃] + CH₃OH → [Zn with 2 OCH₃] + HF. The whole face can rebuild to a lower form.", "r²SCAN+rVV10": 0.06, "HSE06-D3(BJ)": 0.1, "rev-vdW-DF2": 0.1, "RPBE": 0.68, "ωB97M-V": 0.05}], "agreement": {"margin": 0.03, "all methods but RPBE": {"on_each_member's_sign": {"agree": 2, "disagree": 0}, "on_each_pair's_order": {"agree": 1, "disagree": 0}}, "all methods": {"on_each_member's_sign": {"agree": 1, "disagree": 1}, "on_each_pair's_order": {"agree": 1, "disagree": 0}}, "HSE06-D3(BJ) against r²SCAN+rVV10": {"on_each_member's_sign": {"agree": 2, "disagree": 0}, "on_each_pair's_order": {"agree": 1, "disagree": 0}, "mean_difference": 0.01, "mean_absolute_difference_as_percent_of_the_mean_size": 60.0, "mean_absolute_difference_in_changes_between_members_as_percent_of_their_mean_size": 60.0}, "rev-vdW-DF2 against r²SCAN+rVV10": {"on_each_member's_sign": {"agree": 2, "disagree": 0}, "on_each_pair's_order": {"agree": 1, "disagree": 0}, "mean_difference": -0.005, "mean_absolute_difference_as_percent_of_the_mean_size": 90.0, "mean_absolute_difference_in_changes_between_members_as_percent_of_their_mean_size": 90.0}, "ωB97M-V against r²SCAN+rVV10": {"on_each_member's_sign": {"agree": 2, "disagree": 0}, "on_each_pair's_order": {"agree": 1, "disagree": 0}, "mean_difference": -0.02, "mean_absolute_difference_as_percent_of_the_mean_size": 40.0, "mean_absolute_difference_in_changes_between_members_as_percent_of_their_mean_size": 20.0}, "RPBE against r²SCAN+rVV10": {"on_each_member's_sign": {"agree": 1, "disagree": 1}, "on_each_pair's_order": {"agree": 1, "disagree": 0}, "mean_difference": 0.425, "mean_absolute_difference_as_percent_of_the_mean_size": 850.0, "mean_absolute_difference_in_changes_between_members_as_percent_of_their_mean_size": 390.0}}}, {"quantity": "the energy for the atom to leave with its ligands, in eV", "methods_and_checks": ["A model of a step in thermal atomic layer etching. Materials and reagents are varied systematically, so this pair needn't be a known or workable etch. Each value is the energy of its equation's right side less the left, so a large positive one is a very unfavourable step. What isn't in square brackets is a gas. Each gas is the one written molecule, though some would condense or form dimers, as those of Al and Ga do strongly. Plane-wave PAW DFT, with no zero-point terms. Learned potentials proposed the structures, r²SCAN+rVV10 converged them, and any other method is a single point on those. RPBE has no dispersion term, so can put a state that dispersion binds, as it does a large adsorbed molecule, far too high. This sort missed our check against the temperatures at which chlorosilanes and TiCl₄ begin to etch fluoride powders, which tests only an order. Over 17 cases, the energy of an atom's whole removal from one flat face in r²SCAN+rVV10 put 28 of 38 like pairs (74%) in the measured order, where the mark was 75% and chance gives 50%. Those cases rest on seven slabs, and no other ligand or sort of surface was tested. With two or more ligands on the atom, one search alone can miss a far lower form. "], "members": [{"member": "1", "note": "[Zn with 1 OCH₃] → [vacancy] + ZnF(OCH₃). Around the vacancy, 1 of the surface's own O has changed site. That state's energy includes this, on which the methods can differ much. The whole face can rebuild to a lower form.", "r²SCAN+rVV10": 3.16, "HSE06-D3(BJ)": 3.02, "rev-vdW-DF2": 2.64, "RPBE": 1.6, "ωB97M-V": 3.13}, {"member": "2", "note": "[Zn with 2 OCH₃] → [vacancy] + Zn(OCH₃)₂. Around the vacancy, 1 of the surface's own O has changed site. That state's energy includes this, on which the methods can differ much. The whole face can rebuild to a lower form.", "r²SCAN+rVV10": 3.51, "HSE06-D3(BJ)": 3.32, "rev-vdW-DF2": 2.92, "RPBE": 1.37, "ωB97M-V": 3.51}], "agreement": {"margin": 0.03, "all methods but RPBE": {"on_each_member's_sign": {"agree": 2, "disagree": 0}, "on_each_pair's_order": {"agree": 1, "disagree": 0}}, "all methods": {"on_each_member's_sign": {"agree": 2, "disagree": 0}, "on_each_pair's_order": {"agree": 0, "disagree": 1}}, "HSE06-D3(BJ) against r²SCAN+rVV10": {"on_each_member's_sign": {"agree": 2, "disagree": 0}, "on_each_pair's_order": {"agree": 1, "disagree": 0}, "mean_difference": -0.165, "mean_absolute_difference_as_percent_of_the_mean_size": 4.9, "mean_absolute_difference_in_changes_between_members_as_percent_of_their_mean_size": 14.3}, "rev-vdW-DF2 against r²SCAN+rVV10": {"on_each_member's_sign": {"agree": 2, "disagree": 0}, "on_each_pair's_order": {"agree": 1, "disagree": 0}, "mean_difference": -0.555, "mean_absolute_difference_as_percent_of_the_mean_size": 16.6, "mean_absolute_difference_in_changes_between_members_as_percent_of_their_mean_size": 20.0}, "ωB97M-V against r²SCAN+rVV10": {"on_each_member's_sign": {"agree": 2, "disagree": 0}, "on_each_pair's_order": {"agree": 1, "disagree": 0}, "mean_difference": -0.015, "mean_absolute_difference_as_percent_of_the_mean_size": 0.4, "mean_absolute_difference_in_changes_between_members_as_percent_of_their_mean_size": 8.6}, "RPBE against r²SCAN+rVV10": {"on_each_member's_sign": {"agree": 2, "disagree": 0}, "on_each_pair's_order": {"agree": 0, "disagree": 1}, "mean_difference": -1.85, "mean_absolute_difference_as_percent_of_the_mean_size": 55.5, "mean_absolute_difference_in_changes_between_members_as_percent_of_their_mean_size": 165.7}}}, {"quantity": "the energy of the whole removal from this site, in eV", "methods_and_checks": ["A model of a step in thermal atomic layer etching. Materials and reagents are varied systematically, so this pair needn't be a known or workable etch. Each value is the energy of its equation's right side less the left, so a large positive one is a very unfavourable step. What isn't in square brackets is a gas. Each gas is the one written molecule, though some would condense or form dimers, as those of Al and Ga do strongly. Plane-wave PAW DFT, with no zero-point terms. Learned potentials proposed the structures, r²SCAN+rVV10 converged them, and any other method is a single point on those. RPBE has no dispersion term, so can put a state that dispersion binds, as it does a large adsorbed molecule, far too high. This sort missed our check against the temperatures at which chlorosilanes and TiCl₄ begin to etch fluoride powders, which tests only an order. Over 17 cases, the energy of an atom's whole removal from one flat face in r²SCAN+rVV10 put 28 of 38 like pairs (74%) in the measured order, where the mark was 75% and chance gives 50%. Those cases rest on seven slabs, and no other ligand or sort of surface was tested. With two or more ligands on the atom, one search alone can miss a far lower form. "], "members": [{"member": "1", "note": "[surface] + CH₃OH → [vacancy] + ZnF(OCH₃) + HF. Around the vacancy, 1 of the surface's own O has changed site. That state's energy includes this, on which the methods can differ much. The whole face can rebuild to a lower form.", "r²SCAN+rVV10": 3.12, "HSE06-D3(BJ)": 2.96, "rev-vdW-DF2": 2.54, "RPBE": 1.79, "ωB97M-V": 3.07}, {"member": "2", "note": "[surface] + 2 CH₃OH → [vacancy] + Zn(OCH₃)₂ + 2 HF. Around the vacancy, 1 of the surface's own O has changed site. That state's energy includes this, on which the methods can differ much. The whole face can rebuild to a lower form.", "r²SCAN+rVV10": 3.54, "HSE06-D3(BJ)": 3.36, "rev-vdW-DF2": 2.93, "RPBE": 2.24, "ωB97M-V": 3.5}], "agreement": {"margin": 0.03, "all methods but RPBE": {"on_each_member's_sign": {"agree": 2, "disagree": 0}, "on_each_pair's_order": {"agree": 1, "disagree": 0}}, "all methods": {"on_each_member's_sign": {"agree": 2, "disagree": 0}, "on_each_pair's_order": {"agree": 1, "disagree": 0}}, "HSE06-D3(BJ) against r²SCAN+rVV10": {"on_each_member's_sign": {"agree": 2, "disagree": 0}, "on_each_pair's_order": {"agree": 1, "disagree": 0}, "mean_difference": -0.17, "mean_absolute_difference_as_percent_of_the_mean_size": 5.1, "mean_absolute_difference_in_changes_between_members_as_percent_of_their_mean_size": 4.8}, "rev-vdW-DF2 against r²SCAN+rVV10": {"on_each_member's_sign": {"agree": 2, "disagree": 0}, "on_each_pair's_order": {"agree": 1, "disagree": 0}, "mean_difference": -0.595, "mean_absolute_difference_as_percent_of_the_mean_size": 17.9, "mean_absolute_difference_in_changes_between_members_as_percent_of_their_mean_size": 7.1}, "ωB97M-V against r²SCAN+rVV10": {"on_each_member's_sign": {"agree": 2, "disagree": 0}, "on_each_pair's_order": {"agree": 1, "disagree": 0}, "mean_difference": -0.045, "mean_absolute_difference_as_percent_of_the_mean_size": 1.4, "mean_absolute_difference_in_changes_between_members_as_percent_of_their_mean_size": 2.4}, "RPBE against r²SCAN+rVV10": {"on_each_member's_sign": {"agree": 2, "disagree": 0}, "on_each_pair's_order": {"agree": 1, "disagree": 0}, "mean_difference": -1.31, "mean_absolute_difference_as_percent_of_the_mean_size": 39.5, "mean_absolute_difference_in_changes_between_members_as_percent_of_their_mean_size": 7.1}}}, {"quantity": "the energy to take up the last ligand from another reagent, in eV", "methods_and_checks": ["A model of a step in thermal atomic layer etching. Materials and reagents are varied systematically, so this pair needn't be a known or workable etch. Each value is the energy of its equation's right side less the left, so a large positive one is a very unfavourable step. What isn't in square brackets is a gas. Each gas is the one written molecule, though some would condense or form dimers, as those of Al and Ga do strongly. Plane-wave PAW DFT, with no zero-point terms. Learned potentials proposed the structures, r²SCAN+rVV10 converged them, and any other method is a single point on those. RPBE has no dispersion term, so can put a state that dispersion binds, as it does a large adsorbed molecule, far too high. This sort missed our check against the temperatures at which chlorosilanes and TiCl₄ begin to etch fluoride powders, which tests only an order. Over 17 cases, the energy of an atom's whole removal from one flat face in r²SCAN+rVV10 put 28 of 38 like pairs (74%) in the measured order, where the mark was 75% and chance gives 50%. Those cases rest on seven slabs, and no other ligand or sort of surface was tested. With two or more ligands on the atom, one search alone can miss a far lower form. "], "members": [{"member": "1", "note": "[surface] + Si(CH₃)₃(OCH₃) → [Zn with 1 OCH₃] + SiF(CH₃)₃. The whole face can rebuild to a lower form.", "r²SCAN+rVV10": -0.58, "HSE06-D3(BJ)": -0.57, "rev-vdW-DF2": -0.59, "RPBE": -0.42, "ωB97M-V": -0.58}, {"member": "2", "note": "[Zn with 1 OCH₃] + Si(CH₃)₃(OCH₃) → [Zn with 2 OCH₃] + SiF(CH₃)₃. The whole face can rebuild to a lower form.", "r²SCAN+rVV10": -0.48, "HSE06-D3(BJ)": -0.41, "rev-vdW-DF2": -0.41, "RPBE": 0.06, "ωB97M-V": -0.47}], "agreement": {"margin": 0.03, "all methods but RPBE": {"on_each_member's_sign": {"agree": 2, "disagree": 0}, "on_each_pair's_order": {"agree": 1, "disagree": 0}}, "all methods": {"on_each_member's_sign": {"agree": 1, "disagree": 1}, "on_each_pair's_order": {"agree": 1, "disagree": 0}}, "HSE06-D3(BJ) against r²SCAN+rVV10": {"on_each_member's_sign": {"agree": 2, "disagree": 0}, "on_each_pair's_order": {"agree": 1, "disagree": 0}, "mean_difference": 0.04, "mean_absolute_difference_as_percent_of_the_mean_size": 7.5, "mean_absolute_difference_in_changes_between_members_as_percent_of_their_mean_size": 60.0}, "rev-vdW-DF2 against r²SCAN+rVV10": {"on_each_member's_sign": {"agree": 2, "disagree": 0}, "on_each_pair's_order": {"agree": 1, "disagree": 0}, "mean_difference": 0.03, "mean_absolute_difference_as_percent_of_the_mean_size": 7.5, "mean_absolute_difference_in_changes_between_members_as_percent_of_their_mean_size": 80.0}, "ωB97M-V against r²SCAN+rVV10": {"on_each_member's_sign": {"agree": 2, "disagree": 0}, "on_each_pair's_order": {"agree": 1, "disagree": 0}, "mean_difference": 0.005, "mean_absolute_difference_as_percent_of_the_mean_size": 0.9, "mean_absolute_difference_in_changes_between_members_as_percent_of_their_mean_size": 10.0}, "RPBE against r²SCAN+rVV10": {"on_each_member's_sign": {"agree": 1, "disagree": 1}, "on_each_pair's_order": {"agree": 1, "disagree": 0}, "mean_difference": 0.35, "mean_absolute_difference_as_percent_of_the_mean_size": 66.0, "mean_absolute_difference_in_changes_between_members_as_percent_of_their_mean_size": 380.0}}}, {"quantity": "the energy of the whole removal from this site by that reagent, in eV", "methods_and_checks": ["A model of a step in thermal atomic layer etching. Materials and reagents are varied systematically, so this pair needn't be a known or workable etch. Each value is the energy of its equation's right side less the left, so a large positive one is a very unfavourable step. What isn't in square brackets is a gas. Each gas is the one written molecule, though some would condense or form dimers, as those of Al and Ga do strongly. Plane-wave PAW DFT, with no zero-point terms. Learned potentials proposed the structures, r²SCAN+rVV10 converged them, and any other method is a single point on those. RPBE has no dispersion term, so can put a state that dispersion binds, as it does a large adsorbed molecule, far too high. This sort missed our check against the temperatures at which chlorosilanes and TiCl₄ begin to etch fluoride powders, which tests only an order. Over 17 cases, the energy of an atom's whole removal from one flat face in r²SCAN+rVV10 put 28 of 38 like pairs (74%) in the measured order, where the mark was 75% and chance gives 50%. Those cases rest on seven slabs, and no other ligand or sort of surface was tested. With two or more ligands on the atom, one search alone can miss a far lower form. "], "members": [{"member": "1", "note": "[surface] + Si(CH₃)₃(OCH₃) → [vacancy] + ZnF(OCH₃) + SiF(CH₃)₃. Around the vacancy, 1 of the surface's own O has changed site. That state's energy includes this, on which the methods can differ much. The whole face can rebuild to a lower form.", "r²SCAN+rVV10": 2.58, "HSE06-D3(BJ)": 2.45, "rev-vdW-DF2": 2.04, "RPBE": 1.18, "ωB97M-V": 2.55}, {"member": "2", "note": "[surface] + 2 Si(CH₃)₃(OCH₃) → [vacancy] + Zn(OCH₃)₂ + 2 SiF(CH₃)₃. Around the vacancy, 1 of the surface's own O has changed site. That state's energy includes this, on which the methods can differ much. The whole face can rebuild to a lower form.", "r²SCAN+rVV10": 2.44, "HSE06-D3(BJ)": 2.35, "rev-vdW-DF2": 1.92, "RPBE": 1.01, "ωB97M-V": 2.47}], "agreement": {"margin": 0.03, "all methods but RPBE": {"on_each_member's_sign": {"agree": 2, "disagree": 0}, "on_each_pair's_order": {"agree": 1, "disagree": 0}}, "all methods": {"on_each_member's_sign": {"agree": 2, "disagree": 0}, "on_each_pair's_order": {"agree": 1, "disagree": 0}}, "HSE06-D3(BJ) against r²SCAN+rVV10": {"on_each_member's_sign": {"agree": 2, "disagree": 0}, "on_each_pair's_order": {"agree": 1, "disagree": 0}, "mean_difference": -0.11, "mean_absolute_difference_as_percent_of_the_mean_size": 4.4, "mean_absolute_difference_in_changes_between_members_as_percent_of_their_mean_size": 28.6}, "rev-vdW-DF2 against r²SCAN+rVV10": {"on_each_member's_sign": {"agree": 2, "disagree": 0}, "on_each_pair's_order": {"agree": 1, "disagree": 0}, "mean_difference": -0.53, "mean_absolute_difference_as_percent_of_the_mean_size": 21.1, "mean_absolute_difference_in_changes_between_members_as_percent_of_their_mean_size": 14.3}, "ωB97M-V against r²SCAN+rVV10": {"on_each_member's_sign": {"agree": 2, "disagree": 0}, "on_each_pair's_order": {"agree": 1, "disagree": 0}, "mean_difference": 0.0, "mean_absolute_difference_as_percent_of_the_mean_size": 1.2, "mean_absolute_difference_in_changes_between_members_as_percent_of_their_mean_size": 42.9}, "RPBE against r²SCAN+rVV10": {"on_each_member's_sign": {"agree": 2, "disagree": 0}, "on_each_pair's_order": {"agree": 1, "disagree": 0}, "mean_difference": -1.42, "mean_absolute_difference_as_percent_of_the_mean_size": 56.4, "mean_absolute_difference_in_changes_between_members_as_percent_of_their_mean_size": 21.4}}}]}